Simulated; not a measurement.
{"formula": "Ba2CuUS5", "space_group": "Cmc2_1", "property": "orbital make-up of the electronic states", "method": {"name": "r²SCAN+rVV10, with Löwdin's projections of the states", "program": "our DFT code", "known_error": "In our tests on 61 crystals, our DFT code and VASP agreed within 0.05 eV on a centre and 1 point on a share nine times in ten, but another choice of orbitals often changes a share by 10 to 60% of itself, and typically moves a centre by 0.1 eV, or by 0.3 for an early metal's d and 0.7 for a metal's p."}, "notes": ["Our DFT code projects the states on free atoms' orbitals, made orthogonal by Löwdin's method, and our own script averages over energy, so counts and shares are approximate.", "A shell's centre is the mean energy of the middle 80% of its filled states, over all its element's atoms, and its marks are the means around their 10% and 90% points. Its count includes its share of the bonds, so a formally empty shell has one too.", "Energies are from the valence-band top, and states are counted down to −12 eV, or −17 for Ba 5p, U 6d and S 3p. A shell may have gaps between its marks, so its centre is a mean and needn't be a level. Weight in a distant band can pull a mark far out, and the centre too.", "In reality the 5f states of U are much changed by spin–orbit coupling and by correlation, which are left out, so their figures are only a rough guide.", "The shares of the highest filled and the lowest empty state are means over any states that are degenerate with them. Those within 0.3 eV can differ, since a flatter band nearby can outweigh that state.", "The rest of the states lies in shells that aren't named, such as most elements' outer s, or in no orbital, as between the atoms. Most metals' empty p shells aren't projected on, so their neighbours' counts and shares take in part of that weight.", "The empty d shell of Ba is projected on for the shares, and not for the counts.", "The d shells of Ba and U are wide enough to take in part of the neighbours' states, so their weight in the filled states can be too high.", "These states are calculated without spin–orbit coupling, which would split Ba 5p.", "The remaining notes are on the crystal's structure and ground state.", "A partly filled 5f shell has several states in r²SCAN, and a calculation can end in one that is up to 0.1 eV per atom above the lowest, with another gap and another ranking of the magnetic orders.", "The ground state's moments on uranium are the spins alone, without the orbital moments that spin–orbit coupling brings. The real moments on uranium, and their order, may be quite different, or they may vanish.", "r²SCAN puts the filled 5f levels of uranium too high and the empty ones too low, so the real gap may be much wider than r²SCAN's.", "The ground state's band edges weren't searched for again with spin–orbit coupling, so its gap with that may be too wide. The ground state's two gaps alone don't show whether spin–orbit coupling has inverted the bands.", "r²SCAN+rVV10 can choose the wrong magnetic order, or give one to a crystal that really has none."], "structure": {"cell": {"a": 4.103, "b": 17.442, "c": 12.753}, "sites": [["Ba", "4a", 0, 0.1133, 0], ["Ba", "4a", 0, 0.1171, 0.361], ["Cu", "4a", 0, 0.4355, 0.2676], ["U", "4a", 0, 0.1935, 0.6735], ["S", "4a", 0, 0.0481, 0.6772], ["S", "4a", 0, 0.3004, 0.0358], ["S", "4a", 0, 0.3057, 0.3126], ["S", "4a", 0, 0.3409, 0.6794], ["S", "4a", 0, 0.4999, 0.4218]], "relaxed_in": "r²SCAN+rVV10", "starting_structure": "a calculated one from the Alexandria database"}, "values": {"filled_shells": {"Ba 5p": {"electrons_per_atom": 6.0, "centre_eV": -12.64, "lower_mark_eV": -13.5, "upper_mark_eV": -11.4}, "Cu 3d": {"electrons_per_atom": 9.7, "centre_eV": -2.01, "lower_mark_eV": -3.6, "upper_mark_eV": -0.6}, "U 6d": {"electrons_per_atom": 2.7, "centre_eV": null, "lower_mark_eV": null, "upper_mark_eV": -2.2}, "U 5f": {"electrons_per_atom": 2.8, "centre_eV": -1.52, "lower_mark_eV": -3.1, "upper_mark_eV": -0.6}, "S 3p": {"electrons_per_atom": 4.8, "centre_eV": -2.79, "lower_mark_eV": -4.4, "upper_mark_eV": -1.0}}, "shares_within_0.3_eV_of_the_valence_band_top_percent": {"S 3p": 44, "Cu 3d": 34, "U 5f": 13, "U 6d": 3, "Ba 5d": 3, "the rest": 3}, "shares_within_0.3_eV_of_the_conduction_band_bottom_percent": {"U 5f": 82, "S 3p": 9, "U 6d": 3, "Ba 5d": 2, "Cu 3d": 2, "the rest": 2}, "shares_of_the_highest_filled_state_percent": {"S 3p": 44, "Cu 3d": 30, "U 5f": 18, "U 6d": 4, "Ba 5d": 2, "the rest": 3}, "shares_of_the_lowest_empty_state_percent": {"U 5f": 76, "U 6d": 8, "S 3p": 7, "Ba 5d": 3, "Cu 3d": 3, "the rest": 2}}, "ground_state": {"method": "r²SCAN+rVV10", "program": "our DFT code", "energy_above_hull_meV_per_atom": 7, "magnetic_order": "antiferromagnetic"}, "notes_on_the_results": {"notes": ["Part of U 6d lies far down, among the s bands, which pull its lower mark down to −13.1 eV, and can pull its centre too, which comes out at −5.27 eV, so neither is given as a value.", "The highest energy at which Ba 5p holds most of the states is −12.28 eV, and the next band begins 0.10 eV above that."]}, "run_times": {"this_property": ["Our DFT code, r²SCAN+rVV10 single point with density of states, 2 runs (36 atoms, 48 k-points, 245-point k-mesh for the density of states, spin-polarised): 13 to 28 min each on 16 vCPUs.", "Of these, the runs added for the analysis of the shells (methods run: r²SCAN+rVV10) used 3.5 vCPU-hours.", "Of these, the runs added for the analysis of the band edges (methods run: r²SCAN+rVV10) used 7.5 vCPU-hours.", "A calculation may also rest on runs that weren't added for it."]}}